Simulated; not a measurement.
{"formula": "Nb3ZnC", "space_group": "Cmcm", "property": "optical response and colour of a metal", "method": {"name": "r²SCAN", "program": "dft", "known_error": "In our tests on 21 metals, its reflectance near 633 nm missed the measured one by 4 percentage points in the median, but by 19 to 28 in copper, TiN and AuAl₂, and in an earlier test by 38 in VN."}, "notes": ["The spectrum is that of independent particles, without local fields or spin–orbit coupling. The free electrons' damping isn't calculated, but taken as 0.1 eV. The transitions between bands are smeared by 0.1 eV, and their lifetimes, which would smooth peaks and dips, are left out.", "A reflectance is a flat surface's at normal incidence, and the colour is that of its mirror reflection in daylight. They and ε are means over polarisations. The film is free-standing and has that mean ε, and the sunlight is AM1.5G. The sphere is far smaller than the wavelength, and a value for a range is a mean over photon energy.", "The lowest plasmon is taken as the first energy at which ε₁ rises through zero with an ε₂ under 2, or under 5 if that zero is sharp. The strongest peak of energy loss can lie far higher. Over 8 eV ε₁ often grazes zero, so the plasmon can be many eV wide, and another zero could have counted. Its energy hasn't been tested against measurement."], "structure": {"cell": {"a": 3.242, "b": 10.77, "c": 8.491}, "sites": [["Nb", "4c", 0, 0.0502, 0.25], ["Nb", "8f", 0, 0.3693, 0.0483], ["Zn", "4c", 0, 0.7461, 0.25], ["C", "4a", 0, 0, 0]], "relaxed_in": "r²SCAN", "starting_structure": "a calculated one, made by putting other elements into a structure from the Materials Project or the Crystallography Open Database and relaxing it with the learned potential PET-OMat"}, "values": {"unscreened_plasma_energy_of_free_electrons_eV": 3.33, "least_unscreened_plasma_energy_over_polarisations_eV": 2.41, "polarisation_of_plasmon_and_onset": "along a", "lowest_plasmon_eV": 19.42, "interband_onset_eV": null, "reflectance_percent": {"450 nm": 51, "550 nm": 52, "633 nm": 53, "650 nm": 54}, "permittivity_at_633_nm": {"ε1": 4.7, "ε2": 23}, "interband_ε2": {"0.5 eV": 39, "0.75 eV": 36, "1 eV": 34, "1.25 eV": 27, "1.5 eV": 26, "2 eV": 22, "3 eV": 15, "5 eV": 9.5}, "colour_CIELAB": {"L*": 77, "a*": 0, "b*": 1, "C*": 1}, "sunlight_absorbed_by_an_opaque_piece_percent": 45, "daylight_through_a_10_nm_film_percent": 20, "width_of_hyperbolic_range_eV": 0.0, "absorption_of_a_small_sphere_in_water_um2_per_um3": {"400 to 700 nm": 13, "700 to 1350 nm": 4.6}, "mean_interband_ε2_from_800_to_2500_nm": 32}, "ground_state": {"method": "r²SCAN", "program": "dft", "energy_above_hull_meV_per_atom": 31, "magnetic_order": "none"}, "notes_on_the_results": {"notes": ["The free electrons' plasma energy is 3.33 eV (4.6 along a, 2.6 along b and 2.4 along c). The plasmon is given for light polarised along a, where the crystal conducts best. That polarisation's ε₁ first rises through zero at 1.24 eV, but with an ε₂ of 25 that is too damped to count as a plasmon. The lowest zero that is sharp, or has little loss, is the plasmon at 19.42 eV.", "Up to 8 eV, the mean ε₂ of the transitions between bands has a local peak of 8.3 at 7.4 eV. For light polarised along a, the ε₂ of the transitions between bands is already over 1 at 0.3 eV, the lowest energy that is looked at, so no onset is given. A clear window, in which it stays under 1 just above the plasmon, is looked for only where the plasmon lies under 5 eV.", "The absorption of a small sphere of it in water has no strong, clear peak between 0.5 and 5 eV, but rises to 51 μm² per μm³ by 5 eV. The sphere's plasmon needs ε₁ near −3.5 and a small ε₂.", "From 6.44 eV to 7.60 eV, ε₁ is negative for one polarisation and positive for another, and that is the widest of several such stretches. But to count as hyperbolic it has to be larger in size than ε₂ in both, and no such range is 0.05 eV wide. Within that stretch it comes nearest at 7.25 eV, where ε is 1.8 + 8.0i along a, −1.8 + 8.2i along b and −0.98 + 9.2i along c."]}, "run_times": {"this_property": ["r²SCAN single point with independent-particle optics (10 atoms, 432 k-points, 216-point k-mesh for the optics, 132 bands, k·p interpolation between the k-points): 1.9 min on 4 vCPUs (AMD EPYC)."]}}